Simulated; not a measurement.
{"formula": "BiCr(PO4)2", "space_group": "P-3m1", "property": "refractive index and optical absorption", "method": {"name": "r²SCAN+U by independent particles, moved to HSE06's gap, without excitons, local fields, phonons or spin–orbit coupling", "program": "dft", "known_error": "We have no test on magnets, and in our tests on 54 other crystals with direct gaps over 1.2 eV, it missed the refractive index measured below the gap by 3% on average."}, "notes": ["In a magnet one shift for all transitions is crude, and those within an ion's own shell, which colour many such crystals, are missing. If p, d or f levels of Bi form a band edge, spin–orbit coupling mixes them, which can brighten a weak or forbidden transition, though not one that parity forbids, and can shrink the spread between polarisations.", "Spin–orbit coupling, which is left out, narrows the band gap by an estimated 0.58 eV, and may move the onsets by as much.", "The onsets share the error of HSE06's gap. In our tests on 44 magnetic insulators of 3d metals, HSE06 missed the measured gap, mostly an edge of absorption, by 0.7 eV on average, and was usually too wide.", "The remaining notes are on the crystal's structure and ground state.", "In our tests on oxides, the gap in r²SCAN with a U missed measured ones by 0.5 eV on average, and was about as often too wide as too narrow.", "With spin–orbit coupling a gap in r²SCAN+U is usually too narrow, so it needn't be nearer the real one than the gap without.", "r²SCAN+U can choose the wrong magnetic order, or give one to a crystal that really has none."], "caution": "Some of these results are doubtful; see the notes after them.", "values": {"refractive_index_at_long_wavelengths": 1.89, "electronic_permittivity": 3.58, "refractive_index_at_589_nm": 1.93, "refractive_index_at_589_nm_by_polarisation": {"across c": 1.91, "along c": 1.96}, "birefringence_at_long_wavelengths": 0.047, "birefringence_at_589_nm": 0.047, "abbe_number": 36, "onset_of_direct_absorption_at_1_per_μm_eV": 5.18, "onset_above_band_gap_eV": 0.34, "onset_of_direct_absorption_at_10_per_μm_eV": 5.6, "direct_absorption_at_589_nm_per_μm": 0, "efficiency_of_an_ideal_solar_cell_0.5_μm_thick_by_direct_absorption_percent": 0.0}, "structure": {"cell": {"a": 5.089, "c": 6.587}, "sites": [["Bi", "1a", 0, 0, 0], ["Cr", "1b", 0, 0, 0.5], ["P", "2d", "1/3", "2/3", 0.2313], ["O", "2d", "1/3", "2/3", 0.0004], ["O", "6i", 0.1679, 0.8321, 0.3053]], "relaxed_in": "r²SCAN+U (U = 1 eV on Cr)", "starting_structure": "a calculated one from the Alexandria database"}, "ground_state": {"method": "r²SCAN+U", "program": "dft", "energy_above_hull_meV_per_atom": 67, "magnetic_order": "antiferromagnetic"}, "notes_on_the_results": {"notes": ["Every transition is moved up by 1.42 eV, which makes the least direct gap 4.88 eV, as in HSE06. The band gap in HSE06 is 4.84 eV, and without phonons nothing is absorbed between the two.", "The transition across r²SCAN+U's least direct gap is forbidden or nearly so: its Kane energy 2|p|²/m is under 0.01 eV. The first transition at that point whose mean Kane energy is 1 eV or more lies 1.68 eV higher.", "Some polarisation reaches 1 per μm at 5.14 eV, and at 5.32 eV all of them do, a spread of 0.17 eV. By axis, it is first reached at 5.31 eV across c and 5.16 eV along c. In between, the strongest absorption falls back to 1.4 per μm, at 5.23 eV.", "Up to 12 eV, the mean ε₂, smoothed by 0.1 eV, has a peak of 5.4 at 7.7 eV.", "The order of its spins splits polarisations that the given structure makes alike, so the spread of the onsets is unsure, and the birefringence may owe something to that order."]}, "run_times": {"this_property": ["HSE06 single point with band energies (24 atoms, 30 k-points, bands at 6 k-points, spin-polarised): 60 s on 16 vCPUs (AMD EPYC).", "r²SCAN+U single point with independent-particle optics, 2 runs (24 atoms, 144 k-points, spin-polarised): 25 s (1 k-point for the optics, 47 empty bands) and 12 min (77 empty bands, k·p interpolation between the k-points) on 16 vCPUs (AMD EPYC).", "Together these used 3.4 vCPU-hours."]}}